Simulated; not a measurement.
{"formula": "LiCoBO3", "space_group": "P-1", "property": "electric field gradients and quadrupole couplings", "method": {"name": "r²SCAN+U (U = 2.3 eV on Co)", "program": "dft", "known_error": "In our tests on 74 crystals, none a known magnet or with a U, 83 quadrupole couplings lay typically 10% from the measured ones, but small ones can be far off, and in four salts with nearly degenerate d orbitals Fe's Mössbauer splittings were mostly 1.6 to 3 times too large."}, "notes": ["The gradients are for atoms at rest. Vzz is the tensor's principal value of largest size. A coupling is the size of eQVzz/h, for the isotope's tabulated quadrupole moment Q (Stone, IAEA, INDC(NDS)-0833, 2021). A site's number counts its element's sites in the structure's order.", "The gradients are those of the magnetic state, whose order, uneven filling of the orbitals or slight distortion can give a site a gradient or an asymmetry that the structure's symmetry forbids. Where it makes a site's atoms differ, the largest is given. An NQR line leaves out the hyperfine field of that order, which would split it.", "The remaining notes are on the crystal's structure and ground state.", "In our tests on oxides, the gap in r²SCAN with a U missed measured ones by 0.5 eV on average, and was about as often too wide as too narrow.", "r²SCAN+U can choose the wrong magnetic order, or give one to a crystal that really has none."], "caution": "Some of these results are doubtful; see the notes after them.", "values": {"sites": {"Li": {"Vzz_1e21_V_per_m2": 0.11, "asymmetry": 0.44, "isotope": "7Li", "quadrupole_coupling_size_MHz": 0.107, "highest_NQR_line_MHz": 0.055}, "Co": {"Vzz_1e21_V_per_m2": -4.98, "asymmetry": 0.13, "isotope": "59Co", "quadrupole_coupling_size_MHz": 50.5, "highest_NQR_line_MHz": 10.8}, "B": {"Vzz_1e21_V_per_m2": 2.72, "asymmetry": 0.14, "Vzz_axis": "at 89° to its shortest bond (to O)", "isotope": "11B", "quadrupole_coupling_size_MHz": 2.67, "highest_NQR_line_MHz": 1.34}, "O1": {"Vzz_1e21_V_per_m2": 5.34, "asymmetry": 0.86, "isotope": "17O", "quadrupole_coupling_size_MHz": 3.3, "highest_NQR_line_MHz": 0.895}, "O2": {"Vzz_1e21_V_per_m2": 6.09, "asymmetry": 0.82, "isotope": "17O", "quadrupole_coupling_size_MHz": 3.77, "highest_NQR_line_MHz": 1.03}, "O3": {"Vzz_1e21_V_per_m2": -6.05, "asymmetry": 0.79, "isotope": "17O", "quadrupole_coupling_size_MHz": 3.74, "highest_NQR_line_MHz": 1.03}}}, "structure": {"cell": {"a": 5.112, "b": 5.109, "c": 5.995, "alpha": 62.89, "beta": 64.57, "gamma": 60.06}, "sites": [["Li", "2i", 0.1244, 0.2622, 0.1752], ["Co", "2i", 0.2528, 0.1124, 0.7235], ["B", "2i", 0.42, 0.5781, 0.2384], ["O", "2i", 0.1758, 0.8634, 0.184], ["O", "2i", 0.2933, 0.4318, 0.7952], ["O", "2i", 0.3783, 0.295, 0.3189]], "relaxed_in": "r²SCAN+U (U = 2.3 eV on Co)", "starting_structure": "a calculated one from the Alexandria database"}, "ground_state": {"method": "r²SCAN+U", "program": "dft", "energy_above_hull_meV_per_atom": 0, "magnetic_order": "antiferromagnetic"}, "notes_on_the_results": {"notes": ["By Löwdin's projections, B's p orbital along the axis of Vzz holds 0.55 electrons, and the two across it 0.64 each on average. These counts move charge from anions to cations, so they compare only between sites with like neighbours, and to about 0.03 electron. In our tests an imbalance of under 0.2 electron followed the gradient poorly.", "Where the asymmetry is near 1, Vzz's sign and axis say little.", "The remaining notes are on the crystal's structure and ground state.", "The electrons with a U may settle in several states, and this is the lowest that a search found in this cell."]}, "run_times": {"this_property": ["r²SCAN+U single point with electric field gradients (24 atoms, 192 k-points, spin-polarised): 36 s on 16 vCPUs (AMD EPYC).", "r²SCAN+U single point (24 atoms, 192 k-points, spin-polarised): 45 s on 16 vCPUs (AMD EPYC).", "Together these used 22 vCPU-minutes."]}}